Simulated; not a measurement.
{"formula": "K2BaSbF", "space_group": "P4/mmm", "property": "orbital make-up of the electronic states", "method": {"name": "r²SCAN+rVV10, with Löwdin's projections of the states", "program": "our DFT code", "known_error": "In our tests on 61 crystals, our DFT code and VASP agreed within 0.05 eV on a centre and 1 point on a share nine times in ten, but another choice of orbitals often changes a share by 10 to 60% of itself, and typically moves a centre by 0.1 eV, or by 0.3 for an early metal's d and 0.7 for a metal's p."}, "notes": ["Our DFT code projects the states on free atoms' orbitals, made orthogonal by Löwdin's method, and our own script averages over energy, so counts and shares are approximate.", "A shell's centre is the mean energy of the middle 80% of its filled states, over all its element's atoms, and its marks are the means around their 10% and 90% points. Its count includes its share of the bonds, so a formally empty shell has one too.", "What a shell has below the lowest energy that is counted, as in the 2s bands of N, O and F, is left out, so its count can be short.", "Energies are from the valence-band top, and states are counted down to −12 eV, or −17 for K 3p, Ba 5p and Sb 5s. A shell may have gaps between its marks, so its centre is a mean and needn't be a level. Weight in a distant band can pull a mark far out, and the centre too.", "The shares of the highest filled and the lowest empty state are means over any states that are degenerate with them. Those within 0.3 eV can differ, since a flatter band nearby can outweigh that state.", "The rest of the states lies in shells that aren't named, such as most elements' outer s, or in no orbital, as between the atoms. Most metals' empty p shells aren't projected on, so their neighbours' counts and shares take in part of that weight.", "The empty d shell of Ba is projected on for the shares, and not for the counts.", "The d shell of Ba is wide enough to take in part of the neighbours' states, so its weight in the filled states can be too high.", "These states are calculated without spin–orbit coupling, which would split Ba 5p and Sb 5p.", "The remaining notes are on the crystal's structure and ground state.", "Without spin–orbit coupling, a narrow gap in r²SCAN+rVV10 of a compound of Sb, Te, Hg or Tl can be too wide as well as too narrow.", "With spin–orbit coupling a gap in r²SCAN+rVV10 is usually too narrow, so it needn't be nearer the real one than the gap without."], "structure": {"cell": {"a": 5.177, "c": 5.556}, "sites": [["K", "2e", 0, 0.5, 0.5], ["Ba", "1a", 0, 0, 0], ["Sb", "1c", 0.5, 0.5, 0], ["F", "1b", 0, 0, 0.5]], "relaxed_in": "r²SCAN+rVV10", "starting_structure": "a calculated one from the Alexandria database"}, "values": {"filled_shells": {"K 3p": {"electrons_per_atom": 6.0, "centre_eV": -15.1, "lower_mark_eV": -15.3, "upper_mark_eV": -14.9}, "Ba 5p": {"electrons_per_atom": 6.0, "centre_eV": -14.01, "lower_mark_eV": -14.3, "upper_mark_eV": -13.9}, "Sb 5s": {"electrons_per_atom": 1.8, "centre_eV": -7.8, "lower_mark_eV": -7.9, "upper_mark_eV": -7.7}, "Sb 5p": {"electrons_per_atom": 4.8, "centre_eV": -0.99, "lower_mark_eV": -1.6, "upper_mark_eV": -0.5}, "F 2p": {"electrons_per_atom": 5.7, "centre_eV": -6.46, "lower_mark_eV": -6.8, "upper_mark_eV": -6.2}}, "shares_within_0.3_eV_of_the_valence_band_top_percent": {"Sb 5p": 88, "Ba 5d": 7, "the rest": 5}, "shares_within_0.3_eV_of_the_conduction_band_bottom_percent": {"Ba 5d": 86, "Sb 5p": 6, "the rest": 9}, "shares_of_the_highest_filled_state_percent": {"Sb 5p": 96, "the rest": 4}, "shares_of_the_lowest_empty_state_percent": {"Ba 5d": 92, "the rest": 8}}, "ground_state": {"method": "r²SCAN+rVV10", "program": "our DFT code", "energy_above_hull_meV_per_atom": 0, "magnetic_order": "none"}, "notes_on_the_results": {"notes": ["The highest energy at which K 3p holds most of the states is −14.82 eV, and the next band begins 0.45 eV above that. The highest energy at which Ba 5p holds most of the states is −13.87 eV, and the next band begins 5.75 eV above that."]}, "run_times": {"this_property": ["Our DFT code, r²SCAN+rVV10 single point with density of states, 2 runs (5 atoms, 6×6×6 k-mesh, 1,210-point k-mesh for the density of states): 7 to 9 s each on 16 vCPUs (Intel Xeon).", "Of these, the runs added for the analysis of the shells (methods run: r²SCAN+rVV10) used 2.4 vCPU-minutes.", "Of these, the runs added for the analysis of the band edges (methods run: r²SCAN+rVV10) used 1.9 vCPU-minutes.", "A calculation may also rest on runs that weren't added for it."]}}